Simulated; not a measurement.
{"step": "Mo(NH3)P(PF3)3* → MoP(PF3)3* + NH3*", "face": "β-Mo₂N(001)", "about": "Part of a network of reactions for the thermal atomic layer deposition of Mo2N on itself. The slab was cut from the crystal at rev-vdW-DF2's lattice (a = 4.244, c = 7.987 Å), and is 10.3 Å thick, with its lowest 67% of atoms held and Mo and N outermost. In rev-vdW-DF2 it had the lowest surface energy of 12 endings with the film's own formula, of 8 low-index faces that aren't polar, each in its smallest cell. In rev-vdW-DF2's tests of this slab with Cl, CO and an adatom, a finer k-mesh than the energies' moved an energy of adsorption by up to 0.03 eV (1.3%), a wider cell (where the site was the same) by 0.01 eV (0.4%), and more held layers by 0.01 eV (0.6%), where the percentages are of those energies' mean size. In rev-vdW-DF2 3.5% of the bulk crystal's phonon modes are imaginary, down to 125i cm⁻¹, so it may distort, though this slab didn't. By that functional's static energies this ending would take up more N wherever the film is stable, so a lone fragment here binds to a face that would probably be partly covered. Vibrations are taken on a rigid slab, so by the reduced mass the stretch of a bond to one of its N, other than H's, can be a quarter or more too low. The film is taken to be this form of the crystal, though it may grow in another, or be amorphous.", "method": "Plane-wave PAW DFT in our DFT code. rev-vdW-DF2 made the structures and vibrations, from starts that learned potentials proposed, and r²SCAN+rVV10, optB88-vdW and RPBE are single points on those structures. optB88-vdW is close kin to rev-vdW-DF2, so their agreement shows little, and RPBE has no dispersion, so it binds large fragments too weakly. A star marks what is adsorbed. Each fragment is alone in its cell on a clean face, where a film that grows is crowded and rough. Energies are electronic, with no zero-point energy unless they say so. The slab is Mo108N54, with its lowest 108 atoms held, in a cell of 1.62 nm² by 30 Å, with a dipole correction. Its k-mesh is 2×2 shifted for structures and 2×2 shifted for energies, which are extrapolated from a Gaussian smearing of 0.2 eV. Each energy had a search for lower electronic states. rev-vdW-DF2's also tested for a magnet, and the other methods have spin only where it found one. Wavenumbers are with the slab held still, so by the reduced mass the stretch of a bond to one of its atoms is too low, by up to about half where that atom is much the lighter. Reactants and products are each at their lowest found, and apart, from runs that aren't among those timed here. Atoms count as bonded within 1.22 times the sum of their covalent radii plus 0.1 Å, and hollows of different stacking aren't told apart.", "search": "The learned potential PET-MAD began 18 scans and 40 guesses with the bonds half made, and refined the lowest, which it also tried at 24 other places. Another learned potential climbed from 32 copies of the lowest tops. DFT tried 2 of the lowest paths, and a lower one may exist. Moves between sites and conformers are taken to be faster than the step. One calculator jumped between all these structures, which is the likely cause of any warning on its trajectory's energy.", "known_errors": ["Against 15 barriers of small molecules on Ru, Rh, Ir and NiAl, derived from measurements (three are those of functionals that match molecular beams, one of them RPBE), the mean absolute error was 0.41 eV (46% of the mean size) in rev-vdW-DF2, 0.50 (55%) in r²SCAN+rVV10, 0.35 (39%) in optB88-vdW and 0.16 (18%) in RPBE. On average rev-vdW-DF2 put the 7 from the gas 0.56 eV (77%) too low, the 5 splittings on the surface 0.29 eV (31%) too low and the 3 recombinations 0.28 eV (22%) too high. In rev-vdW-DF2, 29 differences between them of over 0.2 eV (0.87 on average) were 58% off, and 86% had the right sign. So rev-vdW-DF2 missed our pass mark (0.2 eV and 25%, with differences under 50% off and 85% right in sign). RPBE met it. Trends between faces are barely tested. No measured case had a halogen, a precursor or a large ligand, or was on Mo or a silicide.", "In all 26 whole reactions that were checked against tabulated enthalpies (of metal halides, carbonyls and RuO₄), all four methods put the way from the gaseous precursor to the film too far uphill, by a mean 1.6 to 1.9 eV a molecule (47% to 57% of the mean size). Their spread doesn't show this error, and how it's shared among the steps is unknown.", "A random 162 steps were searched again on PET-MAD alone, about three times as hard and from another seed. In rev-vdW-DF2 its top was over 0.1 eV lower (about 14% of a typical barrier) in 24, and that much higher in 11. Only 10 of the lower ones were converged saddles that lead to the products, and those were at most 0.5 eV lower.", "As a test of the program alone, VASP made r²SCAN+rVV10 single points on the same structures for 1099 steps of smaller fragments without spin. Its barriers differed from our DFT code's by a mean 0.004 eV (0.6% of their mean size), and by at most 0.03."], "outcome": "The top is a saddle that was converged on DFT's forces, with a negative curvature along its mode. DFT relaxations from its two sides gave the structures before and after it. Those could stop at 0.05 eV/Å, so either may be a shelf and no true minimum.", "top_above_the_reactants_eV": {"rev-vdW-DF2": 0.18, "r²SCAN+rVV10": 0.14, "optB88-vdW": 0.18, "RPBE": 0.18, "range": "0.04 eV, 24% of their mean size (0.04 eV without RPBE)"}, "reaction_energy_eV": {"rev-vdW-DF2": -0.99, "r²SCAN+rVV10": -0.98, "optB88-vdW": -0.96, "RPBE": -1.15, "range": "0.19 eV, 19% of their mean size (0.03 eV without RPBE)", "signs": "agree"}, "rates": {"about": "By transition-state theory, at kT/h over the highest in free energy of the top and the two sides, with no tunnelling, diffusion or count of equivalent paths. Where two fragments meet, a constant is per site, and is to be multiplied by both coverages. The adsorbate's atoms vibrate harmonically on a rigid slab, with imaginary modes and those under 50 cm⁻¹ raised to that, which understates the entropy of what is loosely bound.", "°C": [200, 300, 400], "forward": {"rev-vdW-DF2_zero_point_change_to_the_top_eV": -0.06, "rev-vdW-DF2_prefactor_over_the_top_at_300_°C_per_s": "1.6e+13", "log10_rate_constant_per_s": {"rev-vdW-DF2": [11.8, 12.1, 12.3], "r²SCAN+rVV10": [12.2, 12.5, 12.6], "optB88-vdW": [11.8, 12.1, 12.3], "RPBE": [11.8, 12.1, 12.3], "range": [0.4, 0.4, 0.3], "range_without_RPBE": [0.4, 0.4, 0.3]}}, "backward": {"rev-vdW-DF2_zero_point_change_to_the_top_eV": -0.06, "rev-vdW-DF2_prefactor_over_the_top_at_300_°C_per_s": "4.8e+11", "log10_rate_constant_per_s": {"rev-vdW-DF2": [-0.2, 1.9, 3.4], "r²SCAN+rVV10": [0.3, 2.3, 3.8], "optB88-vdW": [0.2, 2.2, 3.7], "RPBE": [-1.8, 0.6, 2.3], "range": [2.1, 1.7, 1.5], "range_without_RPBE": [0.5, 0.4, 0.4]}}}, "in_rev-vdW-DF2": {"apart": {"Mo(NH3)P(PF3)3*": "Mo to 3 Mo and 1 N; F to 1 Mo (×2); P to 4 Mo", "MoP(PF3)3*": "Mo to 4 Mo and 1 N; P to 4 Mo", "NH3*": "N to 1 Mo"}, "along_the_path": {"before": {"eV_against_the_top_on_the_structures_mesh": -0.18, "parting_Mo1–N14_Å": 2.38, "bonded": "Mo to 3 Mo and 1 N; F to 1 Mo (×2); P to 4 Mo"}, "top": {"eV_against_the_top_on_the_structures_mesh": 0.0, "parting_Mo1–N14_Å": 2.75, "bonded": "Mo to 3 Mo and 1 N; F to 1 Mo (×2); P to 4 Mo"}, "after": {"eV_against_the_top_on_the_structures_mesh": -0.57, "parting_Mo1–N14_Å": 3.38, "bonded": "Mo to 2 Mo and 1 N; F to 1 Mo (×3); N to 1 Mo; P to 4 Mo"}}, "at_the_top": {"bonds_to_the_slab_Å": {"Mo1–N(s)": [2.23], "Mo1–Mo(s)": [2.86, 3.12, 3.33], "F6–Mo(s)": [2.51], "F9–Mo(s)": [2.31], "P18–Mo(s)": [2.49, 2.5, 2.53, 2.69]}, "own_bonds_Å": {"Mo1–P3": 2.33, "F2–P3": 1.58, "P3–F4": 1.58, "P3–F5": 1.6, "Mo1–P7": 2.23, "F6–P7": 1.66, "P7–F8": 1.59, "P7–F9": 1.69, "Mo1–P11": 2.31, "F10–P11": 1.62, "P11–F12": 1.6, "P11–F13": 1.59, "Mo1–P18": 2.67}, "bader_charge_e": -1.12, "bader_charges_e": {"Mo1": 0.76, "F2": -0.8, "P3": 2.22, "F4": -0.79, "F5": -0.8, "F6": -0.81, "P7": 1.86, "F8": -0.79, "F9": -0.8, "F10": -0.82, "P11": 2.06, "F12": -0.82, "F13": -0.79, "N14": -1.09, "P18": -0.79}, "work_function_eV": {"clean": 4.16, "with_it": 4.65}, "d_band_centre_of_the_bonded_atoms_when_clean_eV": -0.32, "largest_move_of_a_slab_atom_Å": 0.15, "wavenumbers_cm-1": "198i 28 36 40 44 51 69 77 86 100 111 126 130 143 148 165 185 194 201 211 217 223 233 258 279 286 302 315 332 346 350 360 378 390 394 479 487 498 502 538 611 706 755 768 774 786 813 849 1124 1546 1565 3075 3334 3410", "structure_Å": "Mo1 0.00 0.00 2.06; F2 1.05 -2.31 4.33; P3 0.82 -0.76 4.11; F4 0.09 -0.48 5.48; F5 2.28 -0.28 4.56; F6 -3.30 -1.20 2.06; P7 -1.70 -1.39 2.47; F8 -2.10 -1.78 3.96; F9 -1.77 -3.01 1.99; F10 -0.84 3.23 2.80; P11 -1.27 1.68 3.01; F12 -2.83 1.89 2.75; F13 -1.39 1.78 4.59; N14 2.14 1.70 2.35; H15 2.48 2.48 1.75; H16 1.63 2.15 3.13; H17 2.95 1.22 2.76; P18 2.10 -1.43 1.24; Mo(s) 0.21 -1.44 -0.40; N(s) 0.15 0.75 -0.03; Mo(s) -1.98 0.71 -0.24; Mo(s) 2.35 0.63 -0.21; Mo(s) -4.08 -1.40 -0.32; Mo(s) -1.99 -3.52 -0.25; Mo(s) 4.32 -1.41 -0.27; Mo(s) 2.32 -3.43 -0.23"}}, "notes": ["Whatever has over nine atoms other than H is in a wider cell than the rest. Each energy is taken against its own cell's clean slab."], "doubts": ["Some of these results are doubtful; see the notes after them."], "notes_on_the_results": {"doubts": ["NH3* had the program's warning on its electronic state: density in vacuum."]}, "run_times": ["a search for a fragment's poses with the learned potential PET-MAD (180 atoms): 2,866 s on 16 vCPUs (Intel Xeon).", "a search for a step's saddles with the learned potential PET-MAD (180 atoms): 2,222 s on 16 vCPUs (AMD EPYC).", "rev-vdW-DF2 search for a saddle and its ends in our DFT code, with the learned potential PET-MAD choosing the steps (180 atoms): 2,678 s on 16 vCPUs (AMD EPYC).", "rev-vdW-DF2 relaxation of a slab in our DFT code (162 atoms): 446 s on 16 vCPUs (Intel Xeon).", "rev-vdW-DF2 single point on a slab in our DFT code, with a search for lower electronic states, 3 runs (162 to 180 atoms): 199 to 965 s each on 16 vCPUs (AMD EPYC, Intel Xeon).", "r²SCAN+rVV10 single point on a slab in our DFT code, with a search for lower electronic states, 2 runs (162 to 180 atoms): 519 to 539 s each on 16 vCPUs (Intel Xeon).", "optB88-vdW single point on a slab in our DFT code, with a search for lower electronic states, 2 runs (162 to 180 atoms): 106 to 121 s each on 16 vCPUs (AMD EPYC).", "RPBE single point on a slab in our DFT code, with a search for lower electronic states, 2 runs (162 to 180 atoms): 101 to 122 s each on 16 vCPUs (Intel Xeon).", "searches for saddles and their ends with a learned potential, and not DFT (180 atoms): 26 s on one shared H100.", "rev-vdW-DF2 force constants of an adsorbate by finite differences in our DFT code, 3 runs (180 atoms): 1,626 to 5,057 s each on 16 vCPUs (AMD EPYC, Intel Xeon)."]}